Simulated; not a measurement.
{"formula": "Y8GaAl2", "space_group": "C2/m", "property": "electric field gradients and quadrupole couplings", "method": {"name": "r²SCAN", "program": "dft", "known_error": "These runs use the DFT code's usual PAW data, as the ground state did."}, "notes": ["The gradients are for atoms at rest. Vzz is the tensor's principal value of largest size. A coupling is the size of eQVzz/h, for the isotope's tabulated quadrupole moment Q (Stone, IAEA, INDC(NDS)-0833, 2021). A site's number counts its element's sites in the structure's order.", "The gradients are those of the magnetic state, whose order, uneven filling of the orbitals or slight distortion can give a site a gradient or an asymmetry that the structure's symmetry forbids. Where it makes a site's atoms differ, the largest is given. An NQR line leaves out the hyperfine field of that order, which would split it."], "caution": "Some of these results are doubtful; see the notes after them.", "values": {"sites": {"Y1": {"Vzz_1e21_V_per_m2": 2.53, "asymmetry": 0.44}, "Y2": {"Vzz_1e21_V_per_m2": -5.71, "asymmetry": 0.21}, "Y3": {"Vzz_1e21_V_per_m2": -3.56, "asymmetry": 0.31}, "Y4": {"Vzz_1e21_V_per_m2": 2.62, "asymmetry": 0.12}, "Ga": {"Vzz_1e21_V_per_m2": 1.83, "asymmetry": 0.56, "isotope": "69Ga", "quadrupole_coupling_size_MHz": 7.56, "highest_NQR_line_MHz": 3.97}, "Al": {"Vzz_1e21_V_per_m2": 1.22, "asymmetry": 0.63, "Vzz_axis": "at 70° to its shortest bond (to Y)", "isotope": "27Al", "quadrupole_coupling_size_MHz": 4.33, "highest_NQR_line_MHz": 1.22}}}, "structure": {"cell": {"a": 18.767, "b": 5.066, "c": 6.725, "beta": 104.58}, "sites": [["Y", "4i", 0.0918, 0, 0.4598], ["Y", "4i", 0.1564, 0, 0.9768], ["Y", "4i", 0.2896, 0, 0.6912], ["Y", "4i", 0.4773, 0, 0.2228], ["Ga", "2a", 0, 0, 0], ["Al", "4i", 0.316, 0, 0.2548]], "relaxed_in": "r²SCAN", "starting_structure": "a calculated one from the Alexandria database"}, "ground_state": {"method": "r²SCAN", "program": "dft", "energy_above_hull_meV_per_atom": 64, "magnetic_order": "ferromagnetic"}, "notes_on_the_results": {"notes": ["By Löwdin's projections in the DFT code, Al's p orbital along the axis of Vzz holds 0.86 electrons, and the two across it 0.92 each on average. These counts move charge from anions to cations, so they compare only between sites with like neighbours, and to about 0.03 electron. In our tests an imbalance of under 0.2 electron followed the gradient poorly.", "At Y1, Y2, Y3, Y4 and Ga, a coarser mesh of k-points may change the gradient by up to a quarter, or by 0.04 × 10²¹ V/m² where it is small.", "The remaining notes are on the crystal's structure and ground state.", "DFT often gives a metal weak moments that the real one lacks, so this one's may not be real."]}, "run_times": {"this_property": ["r²SCAN single point with electric field gradients (11 atoms, 756 k-points, spin-polarised): 3.8 min on 16 vCPUs (Intel Xeon).", "r²SCAN single point with electric field gradients on a coarser k-mesh as a check (11 atoms, 336 k-points, spin-polarised): 71 s on 16 vCPUs (Intel Xeon).", "r²SCAN single point, 2 runs (11 atoms, 336 k-points, spin-polarised): 2.3 to 6.9 min each on 16 vCPUs (AMD EPYC).", "Together these used 3.8 vCPU-hours."]}}